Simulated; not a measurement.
{"formula": "TlY2F7", "space_group": "Cmmm", "property": "band gap", "method": {"name": "HSE06, without phonons or spin–orbit coupling, but for the values that name the coupling", "program": "dft", "known_error": "In our tests on ten halides of Tl or Pb, HSE06 without spin–orbit coupling missed the measured gap by 0.3 eV on average, either way."}, "notes": ["The change that spin–orbit coupling makes to the gap is from HSE06 made self-consistent with it.", "In our tests on five halides of Tl or Pb, HSE06's gap with the coupling was 0.4 to 1.0 eV narrower than the measured one.", "Coordinates of k are in the reciprocal axes of the conventional cell."], "structure": {"cell": {"a": 7.008, "b": 11.289, "c": 4.347}, "sites": [["Tl", "2a", 0, 0, 0], ["Y", "4j", 0, 0.3067, 0.5], ["F", "2c", 0.5, 0, 0.5], ["F", "4i", 0, 0.2925, 0], ["F", "8q", 0.1891, 0.1446, 0.5]], "relaxed_in": "r²SCAN", "starting_structure": "a calculated one, made by putting other elements into a structure from the Materials Project or the Crystallography Open Database and relaxing it with the learned potential PET-OMat"}, "values": {"band_gap_eV": 6.62, "gap_type": "indirect", "valence_top_at": "zone-boundary point k = (0, 1, 0.5)", "conduction_bottom_at": "zone-boundary point k = (0.5, 0.5, 0)", "least_direct_gap_eV": 6.93, "least_direct_gap_at": "zone-boundary point k = (0.5, 0.5, 0)", "band_gap_with_spin_orbit_eV": 6.34, "least_direct_gap_with_spin_orbit_eV": 6.65}, "ground_state": {"method": "r²SCAN", "program": "dft", "energy_above_hull_meV_per_atom": 37, "band_gap_eV": 5.82, "band_gap_with_spin_orbit_eV": 5.52, "magnetic_order": "none"}, "run_times": {"this_property": ["HSE06 single point with band energies, 2 runs (10 atoms): 11 s (45 k-points, bands at 5 k-points) and 16 s (36 k-points, bands at 2 k-points) on 16 vCPUs (AMD EPYC).", "HSE06+SOC single point with band energies (10 atoms, 36 k-points, bands at 2 k-points): 42 s on 16 vCPUs (AMD EPYC).", "Together these used 18 vCPU-minutes."]}}